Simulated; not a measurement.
{"formula": "CuCl", "space_group": "F-43m", "property": "band gap under pressure", "method": {"name": "r²SCAN, from cells of slightly less and more volume with the shape and atoms relaxed, at 0 K", "program": "dft", "known_error": "In our tests of r²SCAN on nine mostly stiff crystals without moments, the gap's dE/d ln V was on average 1.0 eV from the measured one and its dE/dP 7 meV per GPa, though a soft crystal's error per GPa can be many times that."}, "notes": ["The remaining notes are on the crystal's structure and ground state.", "Another structure of this formula, one from Alexandria in space group I4/m, lies 24 meV per atom below the crystal.", "A real form can lie above another if it is made at high pressure or temperature. DFT can also misrank two forms, as r²SCAN puts rutile above anatase, and hcp Co above bcc.", "r²SCAN binds monovalent Cu in halides too weakly against divalent Cu and the metal, by 0.3 to 0.5 eV for each Cu atom in our tests against measurement. So it makes the real CuCl, CuBr and CuI unstable, and halides with less Cu too stable.", "r²SCAN puts Cu's and Ag's filled d levels too high, so such a compound's gap is typically 1 to 2 eV too narrow, and can close."], "structure": {"cell": {"a": 5.357}, "sites": [["Cu", "4a", 0, 0, 0], ["Cl", "4c", 0.25, 0.25, 0.25]], "relaxed_in": "r²SCAN", "starting_structure": "a measured one from the Crystallography Open Database"}, "values": {"gap_slope_with_pressure_meV_per_GPa": 37.6, "gap_slope_with_log_volume_eV": -2.14, "least_direct_gap_slope_with_log_volume_eV": -2.14, "hydrostatic_bulk_modulus_GPa": 57.0}, "measured": ["The measured bulk modulus is 38.1 GPa (quoted by Gopakumar et al., arXiv:1612.07068, 2016).", "Crystals usually soften as they warm, so a modulus that is measured at room temperature tends to lie below the true one at 0 K.", "Measured: bulk modulus 38.1 GPa (powder, high-pressure neutron diffraction).", "Measured: bulk modulus 39.3 GPa (sphalerite).", "Measured: pressure slope of the gap 18 meV/GPa."], "ground_state": {"method": "r²SCAN", "program": "dft", "energy_above_hull_meV_per_atom": 53, "band_gap_eV": 0.97, "magnetic_order": "none"}, "notes_on_the_results": {"notes": ["With 2% less and more volume (steps of 0.02 in ln V), and the shape and atoms relaxed, the pressure changes by +1.20 and −1.08 GPa, which is a bulk modulus of 57.0 GPa.", "The r²SCAN gap changes by +44 meV when squeezed and by −42 meV when stretched, so dE/d ln V is −2.14 eV and dE/dP is 37.6 meV per GPa.", "The gap stays direct, so the least direct gap has nearly the same slope."]}, "run_times": {"this_property": ["r²SCAN relaxation in a fixed cell, 3 runs (2 atoms, 1,024 k-points, 1 step): 4 to 5 s each on 4 vCPUs (AMD EPYC), summing to 14 s.", "r²SCAN single point with band energies, 3 runs (2 atoms): from 3 s (6×6×6 k-mesh, bands at 29 k-points) to 3 s (8×8×8 k-mesh, bands at 32 k-points) on 4 vCPUs (AMD EPYC), summing to 9 s.", "Together these used 92 vCPU-seconds."]}}